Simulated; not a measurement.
{"formula": "Mg2Sn", "space_group": "Pnma", "property": "band gap", "method": {"name": "HSE06, without phonons or spin–orbit coupling", "program": "dft", "known_error": "In our tests HSE06 closed several narrow gaps, of up to 0.3 eV, and an optical one of 0.75 eV. A zero can also be false where the real crystal has a lower symmetry."}, "structure": {"cell": {"a": 7.506, "b": 4.467, "c": 8.504}, "sites": [["Mg", "4c", 0.0396, 0.25, 0.1675], ["Mg", "4c", 0.1345, 0.25, 0.5554], ["Sn", "4c", 0.249, 0.25, 0.8697]], "relaxed_in": "r²SCAN", "starting_structure": "a calculated one from the Alexandria database"}, "values": {"band_gap_eV": 0.0, "band_gap_with_spin_orbit_eV": null}, "measured": ["Measured on Mg2Sn (antifluorite, Fm-3m): band gap 0.33 eV (0 K).", "Measured on Mg2Sn (Fm-3m): band gap 0.33 eV (0 K, indirect)."], "ground_state": {"method": "r²SCAN", "program": "dft", "energy_above_hull_meV_per_atom": 76, "band_gap_eV": 0.0, "band_gap_with_spin_orbit_eV": 0.0, "magnetic_order": "none"}, "notes_on_the_results": {"notes": ["HSE06 with spin–orbit coupling wasn't run, since so plain a metal would have no gap with it either.", "The remaining notes are on the crystal's structure and ground state.", "The crystal lies 76 meV per atom above another structure of this formula, a measured one (COD 1537878) in space group Fm-3m."]}, "run_times": {"this_property": ["HSE06 single point with band energies (12 atoms, 54 k-points, bands at 8 k-points): 89 s on 16 vCPUs (Intel Xeon)."]}}